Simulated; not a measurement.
{"material": "amorphous Ti₀.₈Al₀.₂O₁.₉ on GaN", "family": "amorphous insulators on GaN and silicon carbide", "design": {"channel": "GaN", "host": "Ti", "guest": "Al", "share": 0.2, "nitrogen": 0}, "what": "one periodic stack of amorphous Ti₀.₈Al₀.₂O₁.₉ and GaN(0001), with two interfaces", "formula": "Al8Ga120Ti32H18N120O85", "method": "Quenched from the melt with the learned potential PET-MAD, and partly relaxed in r²SCAN with the channel's inner planes held. The barriers use this stack's line-up, HSE06 edges for the channel, and dielectric-dependent PBE0 edges for the vibrating glass. The channel is two mirrored halves, whose backs are capped with hydrogen and face each other across a gap.", "check_against_measurements": {"summary": "Barriers for holes were compared with 18 photoemission values from three groups, mostly of simple oxides on GaN. A change of insulator within one group's values was 0.63 eV off, against 1.03 eV for predicting no change, but among the metal oxides alone it was hardly better than predicting no change. Barriers for electrons failed the same check (1.6 eV off, no better than no change), and oxynitrides, the interface's own dipole and the other properties are unchecked.", "properties": {"barrier for holes": {"bar": "missed, with an error in a change of 0.63 eV, where 0.5 was allowed and predicting no change gives 1.03", "least_change_taken_as_resolved": "0.65 eV"}}, "failed": {"barrier for electrons": "an error in a change of 1.63 eV, against a bar of 0.50 and 1.60 for predicting no change"}}, "known_limit": "Against 12 measured cases on GaN and SiC, ten of this method's conduction edges were within about 0.8 eV, as often high as low. MgO's was about 3 eV too low, and that of an oxide of Al and Ti 1.5 eV too high. So a change in the barrier for electrons between insulators was no better than predicting none.", "caveats": ["By our own rule, a cell is partly crystallised if its cations' strongest Bragg peak is over half a perfect crystal's. Glassy ones have 0.15 to 0.4 of it, and some lie between.", "The hybrid's gaps of these glasses can miss those of real films by about 2 eV either way. Silica's is 9.9 eV against a measured 8.9 (Afanas'ev and Stesmans, 2000), and MgO's barriers on GaN are 2.3 eV for holes and 0.1 for electrons, against a measured 1.2 and 2.8 (Supardan and colleagues, 2019)."], "why_null": "On GaN, this method put the conduction edge about 3 eV too low for MgO, and 1.5 eV too high for an oxide of Al and Ti, so it gives no barrier for electrons for insulators like those.", "against_photoemission": "This very pair wasn't compared. In the check's TiO₂ on GaN, the insulator's conduction edge over the channel's valence edge is 0.53 eV above one group's measured value, and the barrier for holes is 0.34 eV above one group's measured value. This design may miss by another amount.", "quench_ps": 14.4, "partly_crystallised": false, "strongest_bragg_peak_of_the_cations": 0.256, "barriers_ev": {"electrons": null, "holes": 0.838}, "r2scan_gap_at_one_k_point_ev": 2.166, "largest_force_left_ev_angstrom": 0.101, "structure_from_learned_potential": {"lattice_angstrom": [[9.567, 5.524, 0.0], [-9.567, 5.524, 0.0], [0.0, 0.0, 46.378]], "sites_fractional": [["Ga", 0.0001, 0.4962, 0.6044], ["Ga", 0.1678, 0.8314, 0.6017], ["Ga", 0.0011, 0.9955, 0.6031], ["Ga", 0.1665, 0.3307, 0.6061], ["Ga", 0.3299, 0.663, 0.6063], ["Ga", 0.3328, 0.1667, 0.6052], ["Ga", 0.503, 0.4971, 0.6042], ["Ga", 0.6626, 0.8259, 0.6055], ["Ga", 0.5056, 0.9974, 0.6045], ["Ga", 0.6577, 0.3233, 0.6067], ["Ga", 0.8336, 0.663, 0.6023], ["Ga", 0.8357, 0.1619, 0.6086], ["N", 0.1667, 0.6621, 0.5901], ["N", 0.3393, 0.0026, 0.5917], ["N", 0.1671, 0.1666, 0.5908], ["N", 0.3347, 0.4983, 0.5924], ["N", 0.4969, 0.8267, 0.5913], ["N", 0.4986, 0.3298, 0.5904], ["N", 0.6663, 0.6639, 0.5901], ["N", 0.8302, 0.9945, 0.5927], ["N", 0.6723, 0.1655, 0.5922], ["N", 0.8285, 0.4906, 0.5924], ["N", 0.9992, 0.8295, 0.589], ["N", 0.9983, 0.3266, 0.5918], ["Ga", 0.167, 0.6655, 0.5486], ["Ga", 0.335, 0.0014, 0.5491], ["Ga", 0.1673, 0.1675, 0.549], ["Ga", 0.3334, 0.4998, 0.5497], ["Ga", 0.4993, 0.8319, 0.5492], ["Ga", 0.5001, 0.3329, 0.5489], ["Ga", 0.6663, 0.6666, 0.5486], ["Ga", 0.8324, 0.9997, 0.5498], ["Ga", 0.6685, 0.1672, 0.5498], ["Ga", 0.8324, 0.4978, 0.5494], ["Ga", 0.9997, 0.8331, 0.5478], ["Ga", 0.9994, 0.3314, 0.5496], ["N", 0.0, 0.5, 0.5352], ["N", 0.1667, 0.8333, 0.5352], ["N", 0.0, 0.0, 0.5352], ["N", 0.1667, 0.3333, 0.5352], ["N", 0.3333, 0.6667, 0.5352], ["N", 0.3333, 0.1667, 0.5352], ["N", 0.5, 0.5, 0.5352], ["N", 0.6667, 0.8333, 0.5352], ["N", 0.5, 0.0, 0.5352], ["N", 0.6667, 0.3333, 0.5352], ["N", 0.8333, 0.6667, 0.5352], ["N", 0.8333, 0.1667, 0.5352], ["Ga", 0.0, 0.5, 0.493], ["Ga", 0.1667, 0.8333, 0.493], ["Ga", 0.0, 0.0, 0.493], ["Ga", 0.1667, 0.3333, 0.493], ["Ga", 0.3333, 0.6667, 0.493], ["Ga", 0.3333, 0.1667, 0.493], ["Ga", 0.5, 0.5, 0.493], ["Ga", 0.6667, 0.8333, 0.493], ["Ga", 0.5, 0.0, 0.493], ["Ga", 0.6667, 0.3333, 0.493], ["Ga", 0.8333, 0.6667, 0.493], ["Ga", 0.8333, 0.1667, 0.493], ["N", 0.1667, 0.6667, 0.4792], ["N", 0.3333, 1.0, 0.4792], ["N", 0.1667, 0.1667, 0.4792], ["N", 0.3333, 0.5, 0.4792], ["N", 0.5, 0.8333, 0.4792], ["N", 0.5, 0.3333, 0.4792], ["N", 0.6667, 0.6667, 0.4792], ["N", 0.8333, 1.0, 0.4792], ["N", 0.6667, 0.1667, 0.4792], ["N", 0.8333, 0.5, 0.4792], ["N", 0.0, 0.8333, 0.4792], ["N", 1.0, 0.3333, 0.4792], ["Ga", 0.1667, 0.6667, 0.437], ["Ga", 0.3333, 1.0, 0.437], ["Ga", 0.1667, 0.1667, 0.437], ["Ga", 0.3333, 0.5, 0.437], ["Ga", 0.5, 0.8333, 0.437], ["Ga", 0.5, 0.3333, 0.437], ["Ga", 0.6667, 0.6667, 0.437], ["Ga", 0.8333, 1.0, 0.437], ["Ga", 0.6667, 0.1667, 0.437], ["Ga", 0.8333, 0.5, 0.437], ["Ga", 0.0, 0.8333, 0.437], ["Ga", 1.0, 0.3333, 0.437], ["N", 0.0, 0.5, 0.4232], ["N", 0.1667, 0.8333, 0.4232], ["N", 0.0, 0.0, 0.4232], ["N", 0.1667, 0.3333, 0.4232], ["N", 0.3333, 0.6667, 0.4232], ["N", 0.3333, 0.1667, 0.4232], ["N", 0.5, 0.5, 0.4232], ["N", 0.6667, 0.8333, 0.4232], ["N", 0.5, 0.0, 0.4232], ["N", 0.6667, 0.3333, 0.4232], ["N", 0.8333, 0.6667, 0.4232], ["N", 0.8333, 0.1667, 0.4232], ["Ga", 0.0, 0.5, 0.381], ["Ga", 0.1667, 0.8333, 0.381], ["Ga", 0.0, 0.0, 0.381], ["Ga", 0.1667, 0.3333, 0.381], ["Ga", 0.3333, 0.6667, 0.381], ["Ga", 0.3333, 0.1667, 0.381], ["Ga", 0.5, 0.5, 0.381], ["Ga", 0.6667, 0.8333, 0.381], ["Ga", 0.5, 0.0, 0.381], ["Ga", 0.6667, 0.3333, 0.381], ["Ga", 0.8333, 0.6667, 0.381], ["Ga", 0.8333, 0.1667, 0.381], ["N", 0.1667, 0.6667, 0.3672], ["N", 0.3333, 1.0, 0.3672], ["N", 0.1667, 0.1667, 0.3672], ["N", 0.3333, 0.5, 0.3672], ["N", 0.5, 0.8333, 0.3672], ["N", 0.5, 0.3333, 0.3672], ["N", 0.6667, 0.6667, 0.3672], ["N", 0.8333, 1.0, 0.3672], ["N", 0.6667, 0.1667, 0.3672], ["N", 0.8333, 0.5, 0.3672], ["N", 0.0, 0.8333, 0.3672], ["N", 1.0, 0.3333, 0.3672], ["H", 0.3333, 1.0, 0.3452], ["H", 0.1667, 0.1667, 0.3452], ["H", 0.3333, 0.5, 0.3452], ["H", 0.5, 0.8333, 0.3452], ["H", 0.6667, 0.6667, 0.3452], ["H", 0.6667, 0.1667, 0.3452], ["H", 0.8333, 0.5, 0.3452], ["H", 0.0, 0.8333, 0.3452], ["H", 1.0, 0.3333, 0.3452], ["Ga", 0.0051, 0.5089, 0.9978], ["Ga", 0.1683, 0.8363, 0.0003], ["Ga", 0.0033, 0.0092, 0.9989], ["Ga", 0.1678, 0.3356, 0.0033], ["Ga", 0.3331, 0.6669, 0.0001], ["Ga", 0.3363, 0.1708, 0.0011], ["Ga", 0.5004, 0.5034, 0.9976], ["Ga", 0.6677, 0.841, 0.9983], ["Ga", 0.4966, 0.0047, 0.9997], ["Ga", 0.6811, 0.3307, 0.9994], ["Ga", 0.8331, 0.6759, 0.9964], ["Ga", 0.8292, 0.1823, 0.0001], ["N", 0.1683, 0.6707, 0.0139], ["N", 0.3304, 0.002, 0.0147], ["N", 0.1683, 0.1687, 0.0149], ["N", 0.3367, 0.5029, 0.0148], ["N", 0.4989, 0.837, 0.0123], ["N", 0.5102, 0.3384, 0.0109], ["N", 0.6654, 0.6712, 0.0123], ["N", 0.8364, 0.0125, 0.0122], ["N", 0.6599, 0.1619, 0.0163], ["N", 0.8369, 0.5099, 0.0117], ["N", 0.0013, 0.8395, 0.0123], ["N", 0.0015, 0.3411, 0.0136], ["Ga", 0.1666, 0.6668, 0.0558], ["Ga", 0.333, 0.9999, 0.0563], ["Ga", 0.1664, 0.1659, 0.0565], ["Ga", 0.3348, 0.501, 0.0563], ["Ga", 0.5003, 0.8341, 0.0552], ["Ga", 0.5021, 0.3347, 0.0549], ["Ga", 0.6667, 0.6671, 0.0548], ["Ga", 0.8339, 0.0019, 0.0551], ["Ga", 0.6656, 0.1658, 0.0571], ["Ga", 0.8343, 0.5022, 0.0547], ["Ga", 0.9999, 0.8338, 0.0551], ["Ga", 0.9997, 0.3346, 0.0559], ["N", 0.0, 0.5, 0.0698], ["N", 0.1667, 0.8333, 0.0698], ["N", 0.0, 0.0, 0.0698], ["N", 0.1667, 0.3333, 0.0698], ["N", 0.3333, 0.6667, 0.0698], ["N", 0.3333, 0.1667, 0.0698], ["N", 0.5, 0.5, 0.0698], ["N", 0.6667, 0.8333, 0.0698], ["N", 0.5, 0.0, 0.0698], ["N", 0.6667, 0.3333, 0.0698], ["N", 0.8333, 0.6667, 0.0698], ["N", 0.8333, 0.1667, 0.0698], ["Ga", 0.0, 0.5, 0.112], ["Ga", 0.1667, 0.8333, 0.112], ["Ga", 0.0, 0.0, 0.112], ["Ga", 0.1667, 0.3333, 0.112], ["Ga", 0.3333, 0.6667, 0.112], ["Ga", 0.3333, 0.1667, 0.112], ["Ga", 0.5, 0.5, 0.112], ["Ga", 0.6667, 0.8333, 0.112], ["Ga", 0.5, 0.0, 0.112], ["Ga", 0.6667, 0.3333, 0.112], ["Ga", 0.8333, 0.6667, 0.112], ["Ga", 0.8333, 0.1667, 0.112], ["N", 0.1667, 0.6667, 0.1258], ["N", 0.3333, 1.0, 0.1258], ["N", 0.1667, 0.1667, 0.1258], ["N", 0.3333, 0.5, 0.1258], ["N", 0.5, 0.8333, 0.1258], ["N", 0.5, 0.3333, 0.1258], ["N", 0.6667, 0.6667, 0.1258], ["N", 0.8333, 1.0, 0.1258], ["N", 0.6667, 0.1667, 0.1258], ["N", 0.8333, 0.5, 0.1258], ["N", 0.0, 0.8333, 0.1258], ["N", 1.0, 0.3333, 0.1258], ["Ga", 0.1667, 0.6667, 0.168], ["Ga", 0.3333, 1.0, 0.168], ["Ga", 0.1667, 0.1667, 0.168], ["Ga", 0.3333, 0.5, 0.168], ["Ga", 0.5, 0.8333, 0.168], ["Ga", 0.5, 0.3333, 0.168], ["Ga", 0.6667, 0.6667, 0.168], ["Ga", 0.8333, 1.0, 0.168], ["Ga", 0.6667, 0.1667, 0.168], ["Ga", 0.8333, 0.5, 0.168], ["Ga", 0.0, 0.8333, 0.168], ["Ga", 1.0, 0.3333, 0.168], ["N", 0.0, 0.5, 0.1818], ["N", 0.1667, 0.8333, 0.1818], ["N", 0.0, 0.0, 0.1818], ["N", 0.1667, 0.3333, 0.1818], ["N", 0.3333, 0.6667, 0.1818], ["N", 0.3333, 0.1667, 0.1818], ["N", 0.5, 0.5, 0.1818], ["N", 0.6667, 0.8333, 0.1818], ["N", 0.5, 0.0, 0.1818], ["N", 0.6667, 0.3333, 0.1818], ["N", 0.8333, 0.6667, 0.1818], ["N", 0.8333, 0.1667, 0.1818], ["Ga", 0.0, 0.5, 0.224], ["Ga", 0.1667, 0.8333, 0.224], ["Ga", 0.0, 0.0, 0.224], ["Ga", 0.1667, 0.3333, 0.224], ["Ga", 0.3333, 0.6667, 0.224], ["Ga", 0.3333, 0.1667, 0.224], ["Ga", 0.5, 0.5, 0.224], ["Ga", 0.6667, 0.8333, 0.224], ["Ga", 0.5, 0.0, 0.224], ["Ga", 0.6667, 0.3333, 0.224], ["Ga", 0.8333, 0.6667, 0.224], ["Ga", 0.8333, 0.1667, 0.224], ["N", 0.1667, 0.6667, 0.2378], ["N", 0.3333, 1.0, 0.2378], ["N", 0.1667, 0.1667, 0.2378], ["N", 0.3333, 0.5, 0.2378], ["N", 0.5, 0.8333, 0.2378], ["N", 0.5, 0.3333, 0.2378], ["N", 0.6667, 0.6667, 0.2378], ["N", 0.8333, 1.0, 0.2378], ["N", 0.6667, 0.1667, 0.2378], ["N", 0.8333, 0.5, 0.2378], ["N", 0.0, 0.8333, 0.2378], ["N", 1.0, 0.3333, 0.2378], ["H", 0.3333, 1.0, 0.2598], ["H", 0.1667, 0.1667, 0.2598], ["H", 0.3333, 0.5, 0.2598], ["H", 0.5, 0.8333, 0.2598], ["H", 0.6667, 0.6667, 0.2598], ["H", 0.6667, 0.1667, 0.2598], ["H", 0.8333, 0.5, 0.2598], ["H", 0.0, 0.8333, 0.2598], ["H", 1.0, 0.3333, 0.2598], ["O", 0.4842, 0.0528, 0.9621], ["Ti", 0.1785, 0.1515, 0.9366], ["Ti", 0.1465, 0.4765, 0.6653], ["O", 0.9067, 0.5878, 0.8512], ["Al", 0.8382, 0.9539, 0.8669], ["O", 0.3657, 0.7657, 0.8618], ["O", 0.2683, 0.0703, 0.7505], ["O", 0.4278, 0.0389, 0.8028], ["O", 0.2313, 0.5576, 0.7027], ["O", 0.0277, 0.4931, 0.6431], ["O", 0.6524, 0.918, 0.86], ["O", 0.5102, 0.6032, 0.8507], ["O", 0.2025, 0.8364, 0.9597], ["Ti", 0.3328, 0.865, 0.8295], ["Al", 0.0975, 0.9084, 0.7612], ["O", 0.5545, 0.1891, 0.7518], ["Ti", 0.8746, 0.1558, 0.687], ["O", 0.9129, 0.1447, 0.8727], ["Ti", 0.5146, 0.9386, 0.882], ["Ti", 0.5564, 0.1166, 0.674], ["O", 0.4971, 0.9174, 0.749], ["Ti", 0.8224, 0.2278, 0.8877], ["O", 0.7367, 0.2776, 0.8543], ["O", 0.9537, 0.2975, 0.9188], ["O", 0.0367, 0.9978, 0.6415], ["O", 0.305, 0.2682, 0.6951], ["O", 0.3622, 0.8731, 0.9149], ["Ti", 0.3684, 0.6219, 0.8395], ["O", 0.7332, 0.7557, 0.7342], ["O", 0.0031, 0.0955, 0.6934], ["Al", 0.8891, 0.4268, 0.8364], ["Al", 0.9343, 0.5459, 0.8871], ["Ti", 0.9005, 0.9134, 0.7185], ["O", 0.8371, 0.7176, 0.9578], ["O", 0.3281, 0.1998, 0.6452], ["O", 0.7921, 0.2929, 0.9705], ["O", 0.5524, 0.9874, 0.643], ["O", 0.7175, 0.9086, 0.7769], ["O", 0.4255, 0.947, 0.6873], ["Ti", 0.906, 0.9917, 0.7872], ["Ti", 0.5858, 0.213, 0.8278], ["Ti", 0.7084, 0.3049, 0.7261], ["O", 0.3232, 0.6608, 0.6475], ["O", 0.2249, 0.3136, 0.9121], ["O", 0.4941, 0.6401, 0.7499], ["Ti", 0.658, 0.9387, 0.8168], ["Ti", 0.8566, 0.2605, 0.7875], ["Al", 0.9512, 0.6267, 0.7195], ["O", 0.5146, 0.3253, 0.8309], ["O", 0.8438, 0.2997, 0.749], ["O", 0.2199, 0.0465, 0.9152], ["O", 0.958, 0.6345, 0.7943], ["O", 0.1584, 0.8252, 0.6401], ["O", 0.4792, 0.8037, 0.8132], ["O", 0.2237, 0.5462, 0.9119], ["O", 0.9843, 0.4247, 0.8704], ["Ti", 0.3452, 0.4896, 0.7674], ["Ti", 0.1927, 0.6868, 0.9326], ["O", 0.9804, 0.7863, 0.7346], ["O", 0.1739, 0.3251, 0.9637], ["Ti", 0.4785, 0.3361, 0.6692], ["O", 0.6295, 0.7795, 0.6452], ["O", 0.0064, 0.3416, 0.6952], ["O", 0.7435, 0.3645, 0.8044], ["O", 0.0071, 0.0231, 0.9571], ["Ti", 0.1114, 0.4561, 0.7292], ["O", 0.9258, 0.8544, 0.8557], ["Ti", 0.4633, 0.8187, 0.6687], ["Ti", 0.2779, 0.2358, 0.734], ["Ti", 0.3344, 0.9928, 0.9393], ["Ti", 0.8333, 0.8657, 0.941], ["O", 0.7758, 0.9897, 0.7178], ["O", 0.1846, 0.3299, 0.7439], ["O", 0.6952, 0.1158, 0.8075], ["O", 0.2101, 0.8317, 0.7702], ["O", 0.529, 0.2464, 0.6964], ["O", 0.589, 0.2654, 0.6448], ["Ti", 0.6117, 0.567, 0.7347], ["Ti", 0.6926, 0.6736, 0.6644], ["O", 0.71, 0.1714, 0.6972], ["O", 0.1461, 0.9709, 0.6883], ["O", 0.8503, 0.1503, 0.649], ["O", 0.2302, 0.4562, 0.8571], ["O", 0.8074, 0.4641, 0.7077], ["O", 0.8347, 0.6743, 0.642], ["Ti", 0.1298, 0.3899, 0.8888], ["O", 0.812, 0.424, 0.9109], ["O", 0.826, 0.8946, 0.9037], ["O", 0.2255, 0.6712, 0.8149], ["O", 0.694, 0.8719, 0.9595], ["O", 0.5359, 0.7842, 0.6989], ["O", 0.7121, 0.4984, 0.753], ["O", 0.037, 0.6805, 0.6866], ["O", 0.0388, 0.5677, 0.7422], ["Ti", 0.0291, 0.8052, 0.6652], ["O", 0.308, 0.6348, 0.9606], ["O", 0.0297, 0.5387, 0.9575], ["O", 0.3888, 0.489, 0.8045], ["O", 0.6957, 0.5986, 0.8086], ["O", 0.986, 0.4082, 0.8076], ["O", 0.0104, 0.8965, 0.796], ["Al", 0.8904, 0.3893, 0.94], ["O", 0.5915, 0.5311, 0.6951], ["Ti", 0.1254, 0.6478, 0.782], ["Ti", 0.1526, 0.1115, 0.6698], ["Al", 0.5367, 0.4978, 0.8254], ["O", 0.9588, 0.1736, 0.7847], ["O", 0.8513, 0.8017, 0.6846], ["Ti", 0.6081, 0.8508, 0.7385], ["O", 0.3089, 0.1545, 0.9616], ["O", 0.4328, 0.3852, 0.7482], ["O", 0.2215, 0.5513, 0.765], ["O", 0.4623, 0.4996, 0.9581], ["O", 0.6524, 0.0879, 0.901], ["O", 0.0123, 0.0143, 0.7497], ["O", 0.1742, 0.3475, 0.6464], ["Al", 0.7741, 0.5258, 0.789], ["Ti", 0.9814, 0.777, 0.8312], ["O", 0.4765, 0.0304, 0.8541], ["Ti", 0.302, 0.473, 0.9432], ["Ti", 0.4174, 0.0252, 0.7632], ["O", 0.8406, 0.9714, 0.825], ["O", 0.1717, 0.858, 0.8376], ["O", 0.5441, 0.4927, 0.6434], ["O", 0.0738, 0.6761, 0.9065]]}, "structure_after_r2scan": {"lattice_angstrom": [[9.567, 5.524, 0.0], [-9.567, 5.524, 0.0], [0.0, 0.0, 46.378]], "sites_fractional": [["Ga", 0.9992, 0.4951, 0.605], ["Ga", 0.1638, 0.8273, 0.6038], ["Ga", 0.0, 0.9944, 0.6039], ["Ga", 0.1657, 0.3306, 0.6065], ["Ga", 0.3287, 0.6613, 0.6063], ["Ga", 0.3309, 0.1646, 0.605], ["Ga", 0.5012, 0.4956, 0.605], ["Ga", 0.6608, 0.8247, 0.6057], ["Ga", 0.5045, 0.9955, 0.6039], ["Ga", 0.657, 0.3221, 0.6064], ["Ga", 0.8321, 0.6623, 0.6031], ["Ga", 0.8353, 0.1607, 0.6084], ["N", 0.1655, 0.6609, 0.5905], ["N", 0.3354, 0.9985, 0.5925], ["N", 0.1657, 0.1656, 0.5912], ["N", 0.334, 0.4972, 0.5925], ["N", 0.4957, 0.825, 0.591], ["N", 0.4971, 0.3287, 0.5907], ["N", 0.6647, 0.6622, 0.5906], ["N", 0.8294, 0.9929, 0.5928], ["N", 0.6714, 0.1642, 0.592], ["N", 0.828, 0.4905, 0.5927], ["N", 0.9981, 0.8283, 0.5896], ["N", 0.9978, 0.3263, 0.5919], ["Ga", 0.1669, 0.6658, 0.5489], ["Ga", 0.3338, 0.0002, 0.5494], ["Ga", 0.1669, 0.1674, 0.5492], ["Ga", 0.3334, 0.4998, 0.5498], ["Ga", 0.4991, 0.8315, 0.5491], ["Ga", 0.4999, 0.333, 0.549], ["Ga", 0.6662, 0.6664, 0.5489], ["Ga", 0.8324, 0.9994, 0.5499], ["Ga", 0.6686, 0.1672, 0.5496], ["Ga", 0.8325, 0.4981, 0.5496], ["Ga", 0.9997, 0.8329, 0.5483], ["Ga", 0.9995, 0.3317, 0.5498], ["N", 0.0, 0.5, 0.5352], ["N", 0.1667, 0.8333, 0.5352], ["N", 0.0, 0.0, 0.5352], ["N", 0.1667, 0.3333, 0.5352], ["N", 0.3333, 0.6667, 0.5352], ["N", 0.3333, 0.1667, 0.5352], ["N", 0.5, 0.5, 0.5352], ["N", 0.6667, 0.8333, 0.5352], ["N", 0.5, 0.0, 0.5352], ["N", 0.6667, 0.3333, 0.5352], ["N", 0.8333, 0.6667, 0.5352], ["N", 0.8333, 0.1667, 0.5352], ["Ga", 0.0, 0.5, 0.493], ["Ga", 0.1667, 0.8333, 0.493], ["Ga", 0.0, 0.0, 0.493], ["Ga", 0.1667, 0.3333, 0.493], ["Ga", 0.3333, 0.6667, 0.493], ["Ga", 0.3333, 0.1667, 0.493], ["Ga", 0.5, 0.5, 0.493], ["Ga", 0.6667, 0.8333, 0.493], ["Ga", 0.5, 0.0, 0.493], ["Ga", 0.6667, 0.3333, 0.493], ["Ga", 0.8333, 0.6667, 0.493], ["Ga", 0.8333, 0.1667, 0.493], ["N", 0.1667, 0.6667, 0.4792], ["N", 0.3333, 1.0, 0.4792], ["N", 0.1667, 0.1667, 0.4792], ["N", 0.3333, 0.5, 0.4792], ["N", 0.5, 0.8333, 0.4792], ["N", 0.5, 0.3333, 0.4792], ["N", 0.6667, 0.6667, 0.4792], ["N", 0.8333, 1.0, 0.4792], ["N", 0.6667, 0.1667, 0.4792], ["N", 0.8333, 0.5, 0.4792], ["N", 0.0, 0.8333, 0.4792], ["N", 1.0, 0.3333, 0.4792], ["Ga", 0.1667, 0.6667, 0.437], ["Ga", 0.3333, 1.0, 0.437], ["Ga", 0.1667, 0.1667, 0.437], ["Ga", 0.3333, 0.5, 0.437], ["Ga", 0.5, 0.8333, 0.437], ["Ga", 0.5, 0.3333, 0.437], ["Ga", 0.6667, 0.6667, 0.437], ["Ga", 0.8333, 1.0, 0.437], ["Ga", 0.6667, 0.1667, 0.437], ["Ga", 0.8333, 0.5, 0.437], ["Ga", 0.0, 0.8333, 0.437], ["Ga", 1.0, 0.3333, 0.437], ["N", 0.0, 0.5, 0.4232], ["N", 0.1667, 0.8333, 0.4232], ["N", 0.0, 0.0, 0.4232], ["N", 0.1667, 0.3333, 0.4232], ["N", 0.3333, 0.6667, 0.4232], ["N", 0.3333, 0.1667, 0.4232], ["N", 0.5, 0.5, 0.4232], ["N", 0.6667, 0.8333, 0.4232], ["N", 0.5, 0.0, 0.4232], ["N", 0.6667, 0.3333, 0.4232], ["N", 0.8333, 0.6667, 0.4232], ["N", 0.8333, 0.1667, 0.4232], ["Ga", 0.0, 0.5, 0.381], ["Ga", 0.1667, 0.8333, 0.381], ["Ga", 0.0, 0.0, 0.381], ["Ga", 0.1667, 0.3333, 0.381], ["Ga", 0.3333, 0.6667, 0.381], ["Ga", 0.3333, 0.1667, 0.381], ["Ga", 0.5, 0.5, 0.381], ["Ga", 0.6667, 0.8333, 0.381], ["Ga", 0.5, 0.0, 0.381], ["Ga", 0.6667, 0.3333, 0.381], ["Ga", 0.8333, 0.6667, 0.381], ["Ga", 0.8333, 0.1667, 0.381], ["N", 0.1667, 0.6667, 0.3672], ["N", 0.3333, 1.0, 0.3672], ["N", 0.1667, 0.1667, 0.3672], ["N", 0.3333, 0.5, 0.3672], ["N", 0.5, 0.8333, 0.3672], ["N", 0.5, 0.3333, 0.3672], ["N", 0.6667, 0.6667, 0.3672], ["N", 0.8333, 1.0, 0.3672], ["N", 0.6667, 0.1667, 0.3672], ["N", 0.8333, 0.5, 0.3672], ["N", 0.0, 0.8333, 0.3672], ["N", 1.0, 0.3333, 0.3672], ["H", 0.3333, 1.0, 0.3452], ["H", 0.1667, 0.1667, 0.3452], ["H", 0.3333, 0.5, 0.3452], ["H", 0.5, 0.8333, 0.3452], ["H", 0.6667, 0.6667, 0.3452], ["H", 0.6667, 0.1667, 0.3452], ["H", 0.8333, 0.5, 0.3452], ["H", 0.0, 0.8333, 0.3452], ["H", 1.0, 0.3333, 0.3452], ["Ga", 0.0061, 0.5097, 0.998], ["Ga", 0.1695, 0.8369, 0.0004], ["Ga", 0.0039, 0.0096, 0.9991], ["Ga", 0.1687, 0.3363, 0.0032], ["Ga", 0.3337, 0.6669, 1.0], ["Ga", 0.3363, 0.1706, 0.0011], ["Ga", 0.5009, 0.5038, 0.9977], ["Ga", 0.6688, 0.8417, 0.9987], ["Ga", 0.4979, 0.0061, 0.0], ["Ga", 0.6813, 0.3311, 0.9994], ["Ga", 0.8338, 0.6762, 0.9967], ["Ga", 0.8301, 0.1829, 0.0001], ["N", 0.1697, 0.6715, 0.014], ["N", 0.3314, 0.0027, 0.0149], ["N", 0.169, 0.1693, 0.0149], ["N", 0.3374, 0.5034, 0.0148], ["N", 0.4996, 0.8376, 0.0123], ["N", 0.5102, 0.3385, 0.011], ["N", 0.6661, 0.6716, 0.0124], ["N", 0.8376, 0.0133, 0.0124], ["N", 0.6615, 0.1633, 0.0165], ["N", 0.8377, 0.5101, 0.0119], ["N", 0.0023, 0.8401, 0.0124], ["N", 0.0026, 0.3418, 0.0137], ["Ga", 0.1669, 0.6669, 0.0558], ["Ga", 0.3331, 1.0, 0.0563], ["Ga", 0.1665, 0.166, 0.0565], ["Ga", 0.3348, 0.5011, 0.0563], ["Ga", 0.5001, 0.8341, 0.0552], ["Ga", 0.5023, 0.3348, 0.0548], ["Ga", 0.6666, 0.6671, 0.0548], ["Ga", 0.8341, 0.0022, 0.0551], ["Ga", 0.6657, 0.1658, 0.0572], ["Ga", 0.8343, 0.5023, 0.0548], ["Ga", 0.0001, 0.834, 0.0551], ["Ga", 0.9999, 0.3346, 0.0559], ["N", 0.0, 0.5, 0.0698], ["N", 0.1667, 0.8333, 0.0698], ["N", 0.0, 0.0, 0.0698], ["N", 0.1667, 0.3333, 0.0698], ["N", 0.3333, 0.6667, 0.0698], ["N", 0.3333, 0.1667, 0.0698], ["N", 0.5, 0.5, 0.0698], ["N", 0.6667, 0.8333, 0.0698], ["N", 0.5, 0.0, 0.0698], ["N", 0.6667, 0.3333, 0.0698], ["N", 0.8333, 0.6667, 0.0698], ["N", 0.8333, 0.1667, 0.0698], ["Ga", 0.0, 0.5, 0.112], ["Ga", 0.1667, 0.8333, 0.112], ["Ga", 0.0, 0.0, 0.112], ["Ga", 0.1667, 0.3333, 0.112], ["Ga", 0.3333, 0.6667, 0.112], ["Ga", 0.3333, 0.1667, 0.112], ["Ga", 0.5, 0.5, 0.112], ["Ga", 0.6667, 0.8333, 0.112], ["Ga", 0.5, 0.0, 0.112], ["Ga", 0.6667, 0.3333, 0.112], ["Ga", 0.8333, 0.6667, 0.112], ["Ga", 0.8333, 0.1667, 0.112], ["N", 0.1667, 0.6667, 0.1258], ["N", 0.3333, 1.0, 0.1258], ["N", 0.1667, 0.1667, 0.1258], ["N", 0.3333, 0.5, 0.1258], ["N", 0.5, 0.8333, 0.1258], ["N", 0.5, 0.3333, 0.1258], ["N", 0.6667, 0.6667, 0.1258], ["N", 0.8333, 1.0, 0.1258], ["N", 0.6667, 0.1667, 0.1258], ["N", 0.8333, 0.5, 0.1258], ["N", 0.0, 0.8333, 0.1258], ["N", 1.0, 0.3333, 0.1258], ["Ga", 0.1667, 0.6667, 0.168], ["Ga", 0.3333, 1.0, 0.168], ["Ga", 0.1667, 0.1667, 0.168], ["Ga", 0.3333, 0.5, 0.168], ["Ga", 0.5, 0.8333, 0.168], ["Ga", 0.5, 0.3333, 0.168], ["Ga", 0.6667, 0.6667, 0.168], ["Ga", 0.8333, 1.0, 0.168], ["Ga", 0.6667, 0.1667, 0.168], ["Ga", 0.8333, 0.5, 0.168], ["Ga", 0.0, 0.8333, 0.168], ["Ga", 1.0, 0.3333, 0.168], ["N", 0.0, 0.5, 0.1818], ["N", 0.1667, 0.8333, 0.1818], ["N", 0.0, 0.0, 0.1818], ["N", 0.1667, 0.3333, 0.1818], ["N", 0.3333, 0.6667, 0.1818], ["N", 0.3333, 0.1667, 0.1818], ["N", 0.5, 0.5, 0.1818], ["N", 0.6667, 0.8333, 0.1818], ["N", 0.5, 0.0, 0.1818], ["N", 0.6667, 0.3333, 0.1818], ["N", 0.8333, 0.6667, 0.1818], ["N", 0.8333, 0.1667, 0.1818], ["Ga", 0.0, 0.5, 0.224], ["Ga", 0.1667, 0.8333, 0.224], ["Ga", 0.0, 0.0, 0.224], ["Ga", 0.1667, 0.3333, 0.224], ["Ga", 0.3333, 0.6667, 0.224], ["Ga", 0.3333, 0.1667, 0.224], ["Ga", 0.5, 0.5, 0.224], ["Ga", 0.6667, 0.8333, 0.224], ["Ga", 0.5, 0.0, 0.224], ["Ga", 0.6667, 0.3333, 0.224], ["Ga", 0.8333, 0.6667, 0.224], ["Ga", 0.8333, 0.1667, 0.224], ["N", 0.1667, 0.6667, 0.2378], ["N", 0.3333, 1.0, 0.2378], ["N", 0.1667, 0.1667, 0.2378], ["N", 0.3333, 0.5, 0.2378], ["N", 0.5, 0.8333, 0.2378], ["N", 0.5, 0.3333, 0.2378], ["N", 0.6667, 0.6667, 0.2378], ["N", 0.8333, 1.0, 0.2378], ["N", 0.6667, 0.1667, 0.2378], ["N", 0.8333, 0.5, 0.2378], ["N", 0.0, 0.8333, 0.2378], ["N", 1.0, 0.3333, 0.2378], ["H", 0.3333, 1.0, 0.2598], ["H", 0.1667, 0.1667, 0.2598], ["H", 0.3333, 0.5, 0.2598], ["H", 0.5, 0.8333, 0.2598], ["H", 0.6667, 0.6667, 0.2598], ["H", 0.6667, 0.1667, 0.2598], ["H", 0.8333, 0.5, 0.2598], ["H", 0.0, 0.8333, 0.2598], ["H", 1.0, 0.3333, 0.2598], ["O", 0.4862, 0.0546, 0.9626], ["Ti", 0.1773, 0.148, 0.9362], ["Ti", 0.1428, 0.4756, 0.6657], ["O", 0.9046, 0.5941, 0.8525], ["Al", 0.8362, 0.9563, 0.8675], ["O", 0.3625, 0.7661, 0.8623], ["O", 0.2649, 0.0763, 0.7514], ["O", 0.4282, 0.0409, 0.8027], ["O", 0.2193, 0.5648, 0.7032], ["O", 0.0228, 0.4918, 0.644], ["O", 0.6496, 0.916, 0.8613], ["O", 0.5002, 0.5958, 0.8513], ["O", 0.2048, 0.837, 0.9601], ["Ti", 0.3348, 0.867, 0.8296], ["Al", 0.0958, 0.9146, 0.7625], ["O", 0.5492, 0.1974, 0.7529], ["Ti", 0.8758, 0.1542, 0.6867], ["O", 0.9087, 0.1477, 0.873], ["Ti", 0.5163, 0.9392, 0.882], ["Ti", 0.5473, 0.1083, 0.6727], ["O", 0.4999, 0.9299, 0.7488], ["Ti", 0.8171, 0.2311, 0.8877], ["O", 0.7325, 0.2832, 0.8545], ["O", 0.9526, 0.2985, 0.9187], ["O", 0.0335, 0.994, 0.6423], ["O", 0.3053, 0.2664, 0.6953], ["O", 0.3625, 0.8695, 0.916], ["Ti", 0.36, 0.6184, 0.8404], ["O", 0.7322, 0.7704, 0.7352], ["O", 0.0059, 0.0965, 0.6943], ["Al", 0.884, 0.4337, 0.8366], ["Al", 0.9336, 0.5484, 0.8878], ["Ti", 0.9052, 0.9173, 0.7196], ["O", 0.8381, 0.7172, 0.9582], ["O", 0.3246, 0.1888, 0.6455], ["O", 0.7927, 0.2932, 0.9706], ["O", 0.5502, 0.9849, 0.6423], ["O", 0.7201, 0.9216, 0.7776], ["O", 0.4159, 0.9375, 0.6857], ["Ti", 0.908, 0.9993, 0.7887], ["Ti", 0.5832, 0.2151, 0.8275], ["Ti", 0.6983, 0.2739, 0.7257], ["O", 0.3204, 0.6585, 0.6476], ["O", 0.2202, 0.3092, 0.912], ["O", 0.4941, 0.6504, 0.7512], ["Ti", 0.656, 0.9412, 0.8163], ["Ti", 0.859, 0.2633, 0.7885], ["Al", 0.912, 0.6112, 0.7255], ["O", 0.5052, 0.321, 0.8312], ["O", 0.8395, 0.2819, 0.7495], ["O", 0.2217, 0.0443, 0.9151], ["O", 0.957, 0.6451, 0.7972], ["O", 0.1386, 0.8026, 0.6419], ["O", 0.4778, 0.8057, 0.814], ["O", 0.22, 0.5422, 0.9122], ["O", 0.9797, 0.4266, 0.8704], ["Ti", 0.3439, 0.4971, 0.7673], ["Ti", 0.1961, 0.6869, 0.9325], ["O", 0.9769, 0.7939, 0.7362], ["O", 0.1742, 0.3249, 0.9638], ["Ti", 0.4725, 0.3258, 0.668], ["O", 0.6221, 0.7789, 0.6454], ["O", 0.0028, 0.3397, 0.6957], ["O", 0.7409, 0.3722, 0.8044], ["O", 0.0071, 0.0221, 0.9575], ["Ti", 0.1028, 0.4605, 0.7298], ["O", 0.9334, 0.865, 0.8572], ["Ti", 0.4631, 0.8154, 0.6678], ["Ti", 0.288, 0.2464, 0.7346], ["Ti", 0.3362, 0.9924, 0.9397], ["Ti", 0.8334, 0.865, 0.9413], ["O", 0.7794, 0.9991, 0.7183], ["O", 0.1914, 0.3379, 0.7435], ["O", 0.6969, 0.1227, 0.8085], ["O", 0.2063, 0.8351, 0.7713], ["O", 0.5181, 0.2317, 0.6958], ["O", 0.5881, 0.2658, 0.6445], ["Ti", 0.6135, 0.58, 0.7362], ["Ti", 0.6872, 0.6752, 0.6653], ["O", 0.7013, 0.1554, 0.6951], ["O", 0.1362, 0.9596, 0.6898], ["O", 0.8541, 0.1495, 0.6486], ["O", 0.2222, 0.4536, 0.8574], ["O", 0.7864, 0.4371, 0.7106], ["O", 0.8253, 0.6699, 0.6429], ["Ti", 0.1221, 0.3844, 0.8893], ["O", 0.8119, 0.4245, 0.9114], ["O", 0.8249, 0.8973, 0.9042], ["O", 0.2235, 0.6728, 0.8154], ["O", 0.6961, 0.8727, 0.96], ["O", 0.5354, 0.7866, 0.6994], ["O", 0.7519, 0.5505, 0.7522], ["O", 0.9933, 0.6621, 0.6908], ["O", 0.0208, 0.5618, 0.7448], ["Ti", 0.0109, 0.7897, 0.6672], ["O", 0.309, 0.6329, 0.9606], ["O", 0.031, 0.5384, 0.9579], ["O", 0.3764, 0.4872, 0.8048], ["O", 0.6752, 0.5915, 0.8069], ["O", 0.9838, 0.4187, 0.8078], ["O", 0.0134, 0.9055, 0.7977], ["Al", 0.8915, 0.3906, 0.9403], ["O", 0.6013, 0.5457, 0.6973], ["Ti", 0.1192, 0.6487, 0.783], ["Ti", 0.1494, 0.1018, 0.671], ["Al", 0.5221, 0.4907, 0.8252], ["O", 0.9682, 0.1833, 0.7891], ["O", 0.843, 0.8068, 0.6848], ["Ti", 0.6119, 0.8614, 0.7372], ["O", 0.3058, 0.1502, 0.9618], ["O", 0.4426, 0.3973, 0.7495], ["O", 0.215, 0.5538, 0.7648], ["O", 0.4612, 0.4969, 0.9584], ["O", 0.6486, 0.092, 0.9015], ["O", 0.0075, 0.02, 0.7516], ["O", 0.1752, 0.3507, 0.6466], ["Al", 0.7752, 0.537, 0.7898], ["Ti", 0.9896, 0.7872, 0.8327], ["O", 0.4798, 0.0314, 0.8537], ["Ti", 0.3021, 0.4705, 0.9429], ["Ti", 0.4133, 0.0271, 0.7635], ["O", 0.8325, 0.9659, 0.8262], ["O", 0.1776, 0.8656, 0.839], ["O", 0.5334, 0.4887, 0.6449], ["O", 0.0743, 0.6765, 0.9071]]}, "definitions": "The barrier for holes is the channel's valence edge less the insulator's, and that for electrons is the insulator's conduction edge less the channel's. By our own rule, the glass's valence edge passes over one filled level for every 20 anions, which in oxides usually puts it 0.2 to 0.7 eV under the highest, and with nitrogen can put it further. Its conduction edge passes over up to as many empty levels that are spread over fewer than ten atoms.", "run_times": ["r²SCAN and HSE06 on the channel's crystal (4 atoms): 11 s on 16 vCPUs (Intel Xeon).", "melt, quench and vibrations of the glass with PET-MAD, 6 runs (116 atoms): 2,775 to 2,867 s each on 4 vCPUs (AMD EPYC).", "r²SCAN relaxation of the glass in the DFT code, 6 runs (116 atoms): 217 to 786 s each on 16 vCPUs (AMD EPYC, Intel Xeon).", "levels of the glass in the DFT code, once with HSE06 and twice with dielectric-dependent PBE0, 6 runs (116 atoms): 371 to 501 s each on 16 vCPUs (AMD EPYC, Intel Xeon).", "melt and quench of the insulator on the channel with PET-MAD, 10 runs (293 atoms): 1,345 to 2,714 s each on 16 vCPUs (AMD EPYC, Intel Xeon).", "r²SCAN relaxation of the stack in the DFT code, 10 runs (383 atoms): 422 to 1,247 s each on 16 vCPUs (AMD EPYC, Intel Xeon)."]}